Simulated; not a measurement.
{"formula": "PdPt3S8", "space_group": "R-3m", "property": "effective masses", "method": {"name": "r²SCAN+rVV10 without spin–orbit coupling or phonons, as the bare bands' conductivity masses, averaged over each edge's carriers at 300 K", "program": "The DFT code and BoltzTraP2 26.3.1"}, "notes": ["A carrier's mass is the harmonic mean over directions.", "The distance to the next band is the least at one k-point, among the states within 0.1 eV of the edge.", "Coordinates of k are in the reciprocal axes of the conventional cell."], "caution": "Some of these results are doubtful; see the notes after them.", "values": {"electron_mass_mₑ": 0.41, "electron_masses_by_direction_mₑ": {"in the ab plane": 0.4, "along c": 0.43}, "electron_density_of_states_mass_mₑ": 0.88, "effective_density_of_conduction_states_at_300_K_per_cm3": 2.1e+19, "conduction_bottom_at": "zone-boundary point k = (0, 0.5, 1)", "distance_to_the_next_conduction_band_eV": 0.56, "hole_mass_mₑ": 1.4, "hole_masses_by_direction_mₑ": {"in the ab plane": 1.2, "along c": 2.3}, "hole_density_of_states_mass_mₑ": 8.0, "effective_density_of_valence_states_at_300_K_per_cm3": 5.7e+20, "valence_top_at": "near k = (0, 0.33, 0.67)", "distance_to_the_next_valence_band_eV": 0.23}, "structure": {"cell": {"a": 7.046, "c": 16.555}, "sites": [["Pd", "3a", 0, 0, 0], ["Pt", "9e", 0.5, 0, 0], ["S", "6c", 0, 0, 0.2581], ["S", "18h", 0.1662, 0.8338, 0.5913]], "relaxed_in": "r²SCAN+rVV10", "starting_structure": "a calculated one from the Alexandria database"}, "ground_state": {"method": "r²SCAN+rVV10", "program": "dft", "energy_above_hull_meV_per_atom": 34, "magnetic_order": "none"}, "notes_on_the_results": {"notes": ["HSE06 puts the valence top near k = (0.12, 0.12, 0), so the holes' masses may differ from these.", "The gap of these bands, 0.57 eV, is well under HSE06's with spin–orbit coupling, 0.99, so their edges may be other states than the real ones, or have other shapes.", "The remaining notes are on the crystal's structure and ground state.", "The crystal's relaxation began in space group C2/m with 12 atoms in the primitive cell, and ended within 0.03 Å of the higher symmetry of space group R-3m.", "At its size, the gap in r²SCAN+rVV10 is typically 20 to 40% too narrow, by our tests, and can be under half the real one."], "on_the_method": {"known_error": "These bands' gap is far from HSE06's, which our tests don't cover, and a light band's mass can then be off by a factor of two or more."}}, "run_times": {"this_property": ["r²SCAN+rVV10 single point with band energies, 6 runs (12 atoms, 105 k-points): from 9 s (bands at 68 k-points) to 20 s (bands at 304 k-points) on 16 vCPUs (AMD EPYC), summing to 95 s.", "r²SCAN+rVV10 single point with band energies (12 atoms, 105 k-points, bands at 1 k-point): 13 s on 4 vCPUs (AMD EPYC).", "BoltzTraP2, band interpolation and Boltzmann transport (12 atoms, 4 bands, 678 irreducible k-points): 23 s on 4 vCPUs (Intel Xeon).", "Together these used 28 vCPU-minutes."]}}